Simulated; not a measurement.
{"formula": "NbV2Pd6", "space_group": "C2/m", "property": "relaxed structure and formation energy", "method": {"name": "r²SCAN", "program": "dft", "known_error": "On magnetic metals in our tests, it missed measured formation enthalpies by 0.08 eV per atom and volumes by 2% on average. Its competing phases and elements may have used any of our builds. Put on one zero, their energies agreed within 0.13 meV per atom in nine of ten, but about one magnetic run in fifty ended in another state."}, "notes": ["A learned potential took the relaxation's first steps, and DFT finished it. No distortion of lower symmetry was looked for, except any that an order of spins or orbitals brings, so the crystal may be unstable against one.", "The hull is built from a list of measured and predicted phases of these elements, in the same method. Most of those were relaxed by a learned potential and then loosely by DFT, which in a few left the potential's cell as it was.", "In our tests the cohesive energies of 22 transition metals missed by 0.4 eV per atom on average, and a compound carries its elements' errors in proportion.", "The states at the Fermi level are averaged over about 0.1 eV.", "A label such as Pd1 counts that element's sites, in the structure's order.", "The formation energy is relative to bcc Nb, bcc V and fcc Pd (ferromagnetic in r²SCAN, unlike the real metal; the moments lower that metal by about 10 meV per Pd atom).", "Our list of phases has no other structure of this formula, so none was compared.", "r²SCAN can give a metal moments that are too large, or that the real one lacks, and can choose the wrong order."], "values": {"formation_energy_eV_per_atom": -0.295, "energy_above_hull_meV_per_atom": 63, "cohesive_energy_eV_per_atom": 4.78, "band_gap_eV": 0.0, "states_at_fermi_level_per_eV_per_atom": 0.4, "unenhanced_sommerfeld_coefficient_mJ_per_K2_per_mol_of_atoms": 0.95, "density_g_per_cm3": 10.16, "volume_Å3_per_atom": 15.13, "magnetic_order": "antiferromagnetic", "kind_of_order_is_decided_in_this_method": true, "net_moment_μB_per_formula_unit": 0.0, "dimensions_of_bonding": 3, "is_polar": false, "nearest_neighbours_Å": {"V–Pd": 2.66, "Nb–Pd": 2.69}, "neighbours": {"Nb": "10 Pd at 2.69 to 2.82 Å and 4 V at 3.32 Å", "V": "10 Pd at 2.66 to 2.77 Å, 2 V at 3.29 Å and 2 Nb at 3.32 Å", "Pd1": "2 V at 2.68 Å, 5 Pd (1 at 2.69, 2 at 2.71 and 2 at 2.79 Å) and 3 Nb (1 at 2.71, 1 at 2.73 and 1 at 2.82 Å)", "Pd2": "4 V at 2.66 to 2.77 Å, 5 Pd at 2.66 to 2.79 Å and 1 Nb at 2.69 Å"}, "lowest_mixture_of_other_formulas": [{"formula": "NbPd3", "space_group": "Pmmn", "share_of_atoms": 0.444, "formation_energy_eV_per_atom": -0.442, "structure_is_from": "the Materials Project"}, {"formula": "VPd2", "space_group": "Immm", "share_of_atoms": 0.417, "formation_energy_eV_per_atom": -0.314, "structure_is_from": "the Materials Project"}, {"formula": "V3Pd2", "space_group": "I4/mmm", "share_of_atoms": 0.139, "formation_energy_eV_per_atom": -0.228, "structure_is_from": "OQMD"}], "energy_above_that_mixture_meV_per_atom": 63}, "structure": {"cell": {"a": 4.786, "b": 13.797, "c": 4.734, "beta": 119.4}, "sites": [["Nb", "2a", 0, 0, 0], ["V", "4h", 0, 0.1683, 0.5], ["Pd", "4i", 0.3227, 0, 0.6621], ["Pd", "8j", 0.1653, 0.333, 0.8353]], "relaxed_in": "r²SCAN", "before_relaxation": {"source": "a calculated one from the Alexandria database", "space_group": "C2/m", "cell": {"a": 4.796, "b": 13.907, "c": 4.762, "beta": 119.44}, "sites": [["Nb", "2a", 0, 0, 0], ["V", "4h", 0, 0.1685, 0.5], ["Pd", "4i", 0.322, 0, 0.6614], ["Pd", "8j", 0.1641, 0.3324, 0.8336]]}}, "run_times": {"relaxation_and_ground_state": ["The learned potential PET-OMat, first guess at the structure, which DFT may not use (9 atoms): 7 s on 4 vCPUs (Intel Xeon).", "r²SCAN single point, 4 runs (9 atoms): from 14 s (75 k-points, spin-polarised) to 41 s (240 k-points, spin-polarised, light settings) on 4 vCPUs (Intel Xeon), summing to 99 s.", "r²SCAN single point, 15 runs (spin-polarised): from 10 s (18 atoms, 120 k-points, light settings) to 43 s (9 atoms, 648 k-points) on 16 vCPUs (AMD EPYC), summing to 5.8 min.", "r²SCAN relaxation, 2 runs (spin-polarised, 5 steps): 26 s (9 atoms, 320 k-points) and 41 s (18 atoms, 144 k-points) on 16 vCPUs.", "r²SCAN single point with band energies (18 atoms, 324 k-points, bands at 246 k-points, spin-polarised): 99 s on 16 vCPUs (AMD EPYC).", "Together these used 2.4 vCPU-hours."]}}